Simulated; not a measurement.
{"formula": "EuLu2Po4", "space_group": "P2/m", "property": "magnetic ordering temperature, exchange couplings and magnons", "method": {"name": "r²SCAN+U (U = 5.4 eV on Eu) linear response, with a classical Monte Carlo", "program": "The DFT code and UppASD 6.0.2"}, "notes": ["These values belong to the calculated collinear order, which may well not be the real one, and another order would have others.", "The spins are turned slightly, with all the electrons free to relax, and the energy is mapped on E = −Σ J e·e over pairs of unit vectors, so a positive J favours parallel spins.", "The model leaves out anisotropy, which can hold a collinear order against a small gain.", "The Curie–Weiss temperature is much rougher than an ordering temperature, and can have the wrong sign where couplings compete.", "A coupling's neighbours are the number of such pairs that an atom of its first site has, on average.", "The values leave out spin–orbit coupling.", "The remaining notes are on the crystal's structure and ground state.", "Nearly all the compounds of Po from which the hull is built are copies of like elements' compounds, so a missing competing phase is likelier than usual.", "r²SCAN puts Eu's filled 4f levels too high, which narrows the gap of a compound of divalent Eu or closes it, and its volume can be 5% too small."], "caution": "Some of these results are doubtful; see the notes after them.", "values": {"curie_temperature_K": null, "mean_field_temperature_K": null, "curie_weiss_temperature_K": 3.4, "model_keeps_the_order": false, "magnon_bandwidth_meV": null, "mean_spins_with_what_they_induce_μB": {"Eu": 7.0}, "chief_couplings": [{"pair": "Eu–Eu", "distance_Å": 4.43, "neighbours": 2, "J_meV": 0.59}, {"pair": "Eu–Eu", "distance_Å": 9.11, "neighbours": 4, "J_meV": -0.03}, {"pair": "Eu–Eu", "distance_Å": 9.16, "neighbours": 2, "J_meV": -0.04}, {"pair": "Eu–Eu", "distance_Å": 10.18, "neighbours": 4, "J_meV": -0.04}]}, "structure": {"cell": {"a": 7.58, "b": 4.433, "c": 7.963, "beta": 107.82}, "sites": [["Eu", "1a", 0, 0, 0], ["Lu", "1f", 0, 0.5, 0.5], ["Lu", "1g", 0.5, 0, 0.5], ["Po", "2m", 0.2497, 0, 0.734], ["Po", "2n", 0.2668, 0.5, 0.262]], "relaxed_in": "r²SCAN+rVV10", "starting_structure": "a guess, made by putting other elements into another crystal's structure, with its cell estimated from like compounds, by learned potentials and a fit to DFT's volumes"}, "ground_state": {"method": "r²SCAN+rVV10", "program": "dft", "energy_above_hull_meV_per_atom": 18, "magnetic_order": "ferromagnetic", "kind_of_order_is_decided_in_this_method": false}, "notes_on_the_results": {"notes": ["Europium's couplings are weak, so they can be sensitive to the PAW data, to the U, and to the orbitals on which that acts, which here are orthogonalised pseudo-atomic ones.", "In this calculation it is an insulator, with a gap of 0.49 eV. That is judged on a k-mesh, between whose points so narrow a gap may close.", "All of one atom's couplings add up to: Eu +0.88 meV. The model fades them out between 7 and 14 Å, and each sum is of the faded ones, though the chief couplings are given whole.", "Cooled in UppASD, the model ends in another collinear order, 0.30 meV per spin below this order. That gain is 40.6% of the cooled state's energy. In that state the Eu–Eu pairs at 9.11 Å that are parallel in this order have a mean cosine of −1.00, and the Eu–Eu pairs at 10.18 Å that are parallel in this order have a mean cosine of −1.00.", "In a classical Monte Carlo (UppASD) the cooled state orders at 3.1 K, against 5.7 K in mean field. Since that state isn't the collinear order that was calculated, neither of its temperatures is given as a value. Couplings from small turns may not hold so far from the calculated order, so they suggest only that turning some spins would lower it.", "The response is on a k-mesh of 120 points, with a smearing of 0.05 eV.", "The remaining notes are on the crystal's structure and ground state.", "The magnetic order is undecided, since the lowest states are too close to rank with confidence.", "The ground state's bands, in r²SCAN+rVV10, touch or overlap only slightly, and that functional can close a real gap.", "Spin–orbit coupling takes the ground state's density of states at the Fermi level from 0.05 to 0.10 per eV per atom.", "r²SCAN+rVV10 can choose the wrong magnetic order in a metal."]}, "run_times": {"this_property": ["r²SCAN+U single point (7 atoms, 54 k-points, spin-polarised, light settings): 56 s on 4 vCPUs (Intel Xeon).", "r²SCAN+U single point with exchange couplings (7 atoms, 120 k-points, spin-polarised): 8.6 min on 8 vCPUs (Intel Xeon).", "UppASD, classical Heisenberg Monte Carlo temperature scan with the model's ground state (1 spin and 21 couplings per cell, supercells of some thousands of spins): 1.8 min on 2 vCPUs (AMD EPYC).", "Together these used 76 vCPU-minutes."]}}